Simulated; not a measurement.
{"formula": "La2Ni4ZnSn3", "space_group": "P-4m2", "property": "plasma frequency and Fermi velocity", "method": {"name": "r²SCAN", "program": "The DFT code and BoltzTraP2 26.3.1", "known_error": "In our tests on 28 metals, its plasma frequencies missed the measured ones by 13% in the median and were mostly too high, most of all in the magnets Fe and FeSn, at 1.7 and 2.6 times the measured."}, "notes": ["BoltzTraP2 interpolated the bands from 660 irreducible k-points. The sums over the Fermi surface are at 300 K, without spin–orbit coupling. The plasma frequency is Drude's, unscreened. All electrons are taken to have one mean free path λ, which isn't calculated. Correlations that make electrons heavier are left out."], "structure": {"cell": {"a": 4.44, "c": 9.956}, "sites": [["La", "2g", 0, 0.5, 0.2447], ["Ni", "1a", 0, 0, 0], ["Ni", "1b", 0.5, 0.5, 0], ["Ni", "2g", 0, 0.5, 0.6188], ["Zn", "1c", 0.5, 0.5, 0.5], ["Sn", "1d", 0, 0, 0.5], ["Sn", "2g", 0, 0.5, 0.8729]], "relaxed_in": "r²SCAN", "starting_structure": "a calculated one from the Alexandria database"}, "values": {"plasma_frequency_eV": 3.68, "rms_fermi_velocity_1e5_m_per_s": 3.97, "resistivity_times_mean_free_path_1e-16_ohm_m2": 15.5, "lowest_plasma_frequency_eV": 3.0, "highest_plasma_frequency_eV": 3.97, "resistivity_times_mean_free_path_along_best_axis_1e-16_ohm_m2": 13.0, "resistivity_times_mean_free_path_along_worst_axis_1e-16_ohm_m2": 25.0}, "ground_state": {"method": "r²SCAN", "program": "dft", "energy_above_hull_meV_per_atom": 26, "magnetic_order": "none"}, "notes_on_the_results": {"notes": ["The plasma frequency is 3.97 eV in the ab plane and 3.00 along c, with a root mean square of 3.68. On their own k-mesh, these sums have 0.65 states per eV and atom at the Fermi level.", "The resistivity times λ is 13.0 × 10⁻¹⁶ Ω m² in the ab plane and 25.0 along c, with a harmonic mean of 15.5."]}, "run_times": {"this_property": ["r²SCAN single point with band energies (10 atoms, 256 k-points, bands at 50 k-points): 34 s on 4 vCPUs (AMD EPYC).", "r²SCAN single point with band energies, 6 runs (10 atoms, 256 k-points): from 15 s (bands at 115 k-points) to 42 s (bands at 660 k-points) on 16 vCPUs (AMD EPYC), summing to 3.0 min.", "BoltzTraP2, band interpolation and Boltzmann transport, 4 runs (10 atoms, 8 bands): from 4 s (50 irreducible k-points) to 6 s (660 irreducible k-points) on 4 vCPUs (Intel Xeon), summing to 18 s.", "Together these used 51 vCPU-minutes."]}}